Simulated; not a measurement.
{"formula": "V8Mn", "space_group": "I4/mmm", "property": "electric field gradients and quadrupole couplings", "method": {"name": "r²SCAN", "program": "dft", "known_error": "In our tests on 74 crystals, none a known magnet or with a U, 83 quadrupole couplings lay typically 10% from the measured ones, but small ones can be far off, and in four salts with nearly degenerate d orbitals Fe's Mössbauer splittings were mostly 1.6 to 3 times too large."}, "notes": ["The gradients are for atoms at rest. Vzz is the tensor's principal value of largest size. A coupling is the size of eQVzz/h, for the isotope's tabulated quadrupole moment Q (Stone, IAEA, INDC(NDS)-0833, 2021). A site's number counts its element's sites in the structure's order.", "The gradients are those of the magnetic state, whose order, uneven filling of the orbitals or slight distortion can give a site a gradient or an asymmetry that the structure's symmetry forbids. Where it makes a site's atoms differ, the largest is given. An NQR line leaves out the hyperfine field of that order, which would split it.", "The remaining notes are on the crystal's structure and ground state.", "r²SCAN can give a metal moments that are too large, or that the real one lacks, and can choose the wrong order."], "caution": "Some of these results are doubtful; see the notes after them.", "values": {"sites": {"V1": {"Vzz_1e21_V_per_m2": -0.62, "asymmetry": 0.79, "Vzz_axis": "at right angles to c", "isotope": "51V", "quadrupole_coupling_size_MHz": 0.782, "highest_NQR_line_MHz": 0.156}, "V2": {"Vzz_1e21_V_per_m2": -0.42, "asymmetry": 0.46, "Vzz_axis": "along c", "isotope": "51V", "quadrupole_coupling_size_MHz": 0.531, "highest_NQR_line_MHz": 0.111}, "Mn": {"Vzz_1e21_V_per_m2": 1.79, "asymmetry": 0.0, "isotope": "55Mn", "quadrupole_coupling_size_MHz": 14.3, "highest_NQR_line_MHz": 4.29}}}, "structure": {"cell": {"a": 8.902, "c": 2.936}, "sites": [["V", "8h", 0.3372, 0.3372, 0], ["V", "8i", 0.3337, 0, 0], ["Mn", "2a", 0, 0, 0]], "relaxed_in": "r²SCAN", "starting_structure": "a calculated one from the Alexandria database"}, "ground_state": {"method": "r²SCAN", "program": "dft", "energy_above_hull_meV_per_atom": 14, "magnetic_order": "ferrimagnetic", "kind_of_order_is_decided_in_this_method": false}, "notes_on_the_results": {"notes": ["By Löwdin's projections, V1's d orbitals hold 4.01 electrons, and dxy + dx²−y² − (dxz + dyz)/2 − dz² is +0.06, with z along the axis of Vzz; V2's d orbitals hold 4.06 electrons, and dxy + dx²−y² − (dxz + dyz)/2 − dz² is 0.00, with z along the axis of Vzz. These counts move charge from anions to cations, so they compare only between sites with like neighbours, and to about 0.03 electron. A positive imbalance makes Vzz more positive, but uneven p orbitals, which aren't counted, often outweigh it.", "At Mn, a coarser mesh of k-points may change the gradient by up to a quarter, or by 0.04 × 10²¹ V/m² where it is small.", "The remaining notes are on the crystal's structure and ground state.", "The magnetic order is undecided, since the lowest states are too close to rank with confidence."]}, "run_times": {"this_property": ["r²SCAN single point with electric field gradients, 2 runs (9 atoms, spin-polarised): 65 s (1,500 k-points) and 2.2 min (3,645 k-points) on 16 vCPUs (AMD EPYC).", "r²SCAN single point (9 atoms, 768 k-points, spin-polarised): 2.9 min on 4 vCPUs (AMD EPYC).", "Together these used 65 vCPU-minutes."]}}